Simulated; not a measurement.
{"formula": "SrAg3Ti4O12", "space_group": "Im-3", "property": "Bader charges", "method": {"name": "r²SCAN, with Bader's analysis of the density", "program": "our DFT code", "known_error": "In our tests on over 100 crystals, our DFT code's and VASP's mean charges of an element differed by 0.01 e in the median, and by about 0.3 e at most, in perchlorates, where our DFT code's match a calculation with all the electrons."}, "notes": ["A Bader charge is not an oxidation state: in a salt it's usually smaller, and in an alloy it also counts how the atoms share the space.", "Our own script averages the atoms' charges, and gives any maximum of the density on a bond between two like atoms of a non-metal or metalloid to those atoms.", "The remaining notes are on the crystal's structure and ground state.", "r²SCAN can choose the wrong magnetic order, or give one to a crystal that really has none."], "caution": "The crystal's structure or ground state is in some doubt; see the notes after the results.", "values": {"mean_charges_e": {"Ag": 1.03, "Sr": 1.61, "Ti": 2.35, "O": -1.18}, "mean_basin_volumes_Å3": {"Ag": 14.2, "Sr": 14.1, "Ti": 6.9, "O": 11.4}}, "structure": {"cell": {"a": 7.615}, "sites": [["Ag", "6b", 0, 0.5, 0.5], ["Sr", "2a", 0, 0, 0], ["Ti", "8c", 0.25, 0.25, 0.25], ["O", "24g", 0, 0.1943, 0.2906]], "relaxed_in": "r²SCAN", "starting_structure": "a calculated one from the Open Quantum Materials Database"}, "ground_state": {"method": "r²SCAN", "program": "our DFT code", "energy_above_hull_meV_per_atom": 26, "magnetic_order": "antiferromagnetic"}, "notes_on_the_results": {"notes": ["The remaining notes are on the crystal's structure and ground state.", "Without a U, the gap in r²SCAN of a compound with moments on an open d shell can be several times too narrow."]}, "run_times": {"this_property": ["Our DFT code, r²SCAN single point with Bader charges (40 atoms, 256 k-points, spin-polarised): 29 s on 16 vCPUs (AMD EPYC)."]}}